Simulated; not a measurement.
{"formula": "CoNi4Rh2Ir", "space_group": "P2/m", "property": "band gap", "method": {"name": "HSE06, without phonons or spin–orbit coupling", "program": "dft", "known_error": "In our tests HSE06 closed several narrow gaps, of up to 0.3 eV, and an optical one of 0.75 eV. A zero can also be false where the real crystal has a lower symmetry."}, "notes": ["The remaining notes are on the crystal's structure and ground state.", "r²SCAN puts the magnetic metals Cr, Fe and Co too low in energy beside many of their compounds, so one that has been made can seem unstable, most of all where that element is among its competing phases.", "r²SCAN can give a metal moments that are too large, or that the real one lacks, and can choose the wrong order."], "values": {"band_gap_eV": 0.0}, "structure": {"cell": {"a": 4.468, "b": 2.6, "c": 8.484, "beta": 100.56}, "sites": [["Co", "1a", 0, 0, 0], ["Ni", "2m", 0.2493, 0, 0.7523], ["Ni", "2n", 0.2417, 0.5, 0.2456], ["Rh", "1f", 0, 0.5, 0.5], ["Rh", "1g", 0.5, 0, 0.5], ["Ir", "1e", 0.5, 0.5, 0]], "relaxed_in": "r²SCAN", "starting_structure": "a calculated one from the Alexandria database"}, "ground_state": {"method": "r²SCAN", "program": "dft", "energy_above_hull_meV_per_atom": 52, "band_gap_eV": 0.0, "band_gap_with_spin_orbit_eV": 0.0, "magnetic_order": "ferromagnetic"}, "notes_on_the_results": {"notes": ["Neither spin has a gap at the Fermi level in HSE06."]}, "run_times": {"this_property": ["HSE06 single point with band energies (8 atoms, 162 k-points, bands at 15 k-points, spin-polarised): 62 s on 16 vCPUs (AMD EPYC).", "HSE06 single point (8 atoms, 162 k-points, spin-polarised): 50 s on 16 vCPUs (AMD EPYC).", "Together these used 30 vCPU-minutes."]}}